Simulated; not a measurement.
{"material": "amorphous Si₆₉Zr₁₈Al₁₃ oxynitride with 58% N", "family": "silicate glasses and oxynitrides", "design": {"base": "Si", "second": "Zr", "second_percent": 18, "third": "Al", "third_percent": 13, "fourth": null, "fourth_percent": 0, "nitrogen": 58}, "nominal_atomic_percent": {"Al": 5.2, "N": 34.8, "O": 25.2, "Si": 27.6, "Zr": 7.2}, "method": "One cell of this glass, which learned potentials quenched from the melt and DFT then relaxed. One cell's values scatter about the glass's. Springs kept the hot anions from pairing. So fast a quench leaves more disorder than a real glass has, and the composition may really crystallise or unmix. VASP then calculated the cells in r²SCAN+rVV10 at one k-point, without spin. A cell counts as relaxed if no force is over 0.15 eV/Å. A learned potential proposes how the ions follow a strain or a field, and directions in which it slides are pinned. That can leave one cell's modulus a fifth too high. The moduli are Voigt's averages, an upper bound. Neighbours are counted within 1.32 times the cation's usual distance to its three nearest anions, and their means are over the cations. The mean bond length averages each kind of bond's median. The formation energy is from the elements' crystals and molecules, whose runs had their own cutoff and k-meshes, with no correction. The electrons' responses are plain r²SCAN's. The spectrum is of independent electrons on a finer mesh, with the empty bands raised by HSE06's shift. Tauc's line is fitted where α is 30,000 to 200,000 per cm, and no gap is given where it ends well below the cells' lowest transitions. The index is at 633 nm, from ε∞ in a finite field, with that spectrum's dispersion.", "check_against_measurements": {"summary": "Against measurements on dense films and bulk glasses of oxides and oxynitrides, this method's mean error, and its root-mean-square error in a change, were: density 1% low and 5% (45 cases); Young's modulus 18% low and 21% (29 cases); index 1% high and 3% (34 cases); dielectric constant κ 3% low and 37% (76 cases); Tauc gap 13% low and 23% (31 cases, and 1 with no value). Over amorphous materials of all sorts, they were 1% high and 2% for 50 bond lengths, and 1% high and 13% for 53 coordination numbers. No formation energy or thermal conductivity was compared.", "properties": {"density": {"bar": "met", "least_change_taken_as_resolved": "12%"}, "Young's modulus": {"bar": "missed, with an error in a change of 21% (23% among films), against a bar of 11% and 64% for predicting no change", "least_change_taken_as_resolved": "26%"}, "refractive index": {"bar": "missed, with an error in a change of 4.1% among films, against a bar of 3.5% and 19% for predicting no change", "least_change_taken_as_resolved": "7%"}, "dielectric constant κ": {"bar": "missed, with an error in a change of 37% (45% among films), against a bar of 15% and 90% for predicting no change", "least_change_taken_as_resolved": "57%"}, "Tauc gap": {"bar": "missed, with an error in a change of 23%, against a bar of 9% and 39% for predicting no change", "least_change_taken_as_resolved": "26%"}, "mean bond length": {"bar": "missed, with an error in a change of 2.7% among films, against a bar of 2% and 22% for predicting no change", "least_change_taken_as_resolved": "4%"}, "mean coordination number": {"bar": "missed, with an error in a change of 13% (15% among films), against a bar of 10% and 69% for predicting no change", "least_change_taken_as_resolved": "17%"}}}, "atoms_in_the_cell": {"Al": 5, "N": 35, "O": 25, "Si": 28, "Zr": 7}, "density_g_per_cm3": 3.387, "youngs_modulus_gpa": 170.769, "mean_coordination": 4.375, "mean_bond_length_angstrom": 1.836, "formation_energy_ev_per_atom": -1.948, "static_dielectric_constant": 9.706, "refractive_index": 1.98, "tauc_gap_ev": 4.052, "bulk_modulus_gpa": 126.998, "shear_modulus_gpa": 66.921, "electronic_dielectric_constant": 3.789, "hse06_gap_between_levels_at_gamma_ev": 3.803, "failures": [], "structure_from_the_learned_potential": {"cubic_cell_side_angstrom": 10.659, "positions_angstrom": {"Al": [[6.071, 1.628, 7.56], [2.013, 10.058, 2.925], [2.529, 8.815, 0.09], [1.159, 6.416, 1.468], [7.726, 10.54, 5.064]], "N": [[6.797, 10.236, 3.468], [9.326, 9.993, 2.268], [0.005, 7.593, 2.295], [9.603, 8.571, 10.569], [9.506, 5.543, 3.796], [8.445, 3.106, 3.842], [10.022, 7.492, 8.077], [8.606, 6.477, 6.392], [2.103, 8.602, 6.548], [5.148, 3.223, 7.864], [8.527, 1.744, 0.869], [7.579, 4.143, 6.232], [10.479, 4.761, 7.402], [1.971, 0.141, 8.292], [3.722, 2.11, 10.438], [1.781, 2.842, 8.475], [5.197, 7.903, 3.239], [10.416, 7.974, 5.092], [3.098, 7.372, 1.171], [10.101, 3.524, 9.865], [6.716, 5.267, 2.826], [6.093, 3.899, 10.643], [7.992, 7.771, 3.349], [10.451, 2.052, 7.164], [5.933, 1.055, 0.2], [4.954, 0.368, 8.225], [8.475, 4.896, 1.148], [1.472, 8.41, 9.352], [7.628, 2.043, 8.721], [2.441, 1.287, 5.994], [7.241, 1.353, 6.1], [2.304, 8.393, 3.761], [1.32, 9.825, 1.182], [6.174, 6.001, 7.812], [0.246, 6.114, 10.506]], "O": [[3.546, 10.203, 10.45], [3.886, 9.83, 2.534], [4.66, 10.197, 5.007], [10.451, 0.939, 9.678], [7.992, 10.428, 9.534], [5.157, 8.486, 7.195], [1.147, 0.818, 3.604], [10.404, 9.721, 7.316], [1.724, 6.079, 5.031], [0.495, 1.954, 1.22], [7.161, 9.028, 0.983], [8.579, 5.498, 9.202], [3.345, 2.028, 3.614], [4.514, 7.597, 9.502], [5.684, 2.932, 4.64], [1.256, 3.444, 4.533], [3.672, 4.54, 4.022], [5.04, 3.036, 2.14], [8.224, 9.391, 6.376], [1.641, 5.127, 2.488], [5.736, 6.365, 0.698], [6.214, 6.428, 5.116], [3.474, 5.275, 10.191], [9.279, 0.593, 4.655], [7.094, 8.092, 9.166]], "Si": [[9.488, 8.277, 6.567], [6.52, 6.826, 3.581], [7.967, 8.928, 10.227], [2.065, 4.861, 4.001], [5.222, 2.569, 0.629], [7.526, 1.219, 10.266], [2.018, 1.898, 4.533], [7.804, 9.265, 2.477], [8.365, 4.639, 2.905], [9.961, 2.091, 0.094], [9.41, 5.981, 7.82], [4.478, 3.181, 3.631], [1.272, 9.276, 7.879], [6.697, 5.094, 1.097], [0.018, 7.606, 9.637], [1.506, 7.775, 5.161], [7.221, 2.832, 5.147], [4.254, 6.567, 0.067], [10.403, 9.028, 1.396], [1.516, 1.509, 7.345], [3.59, 8.054, 2.714], [0.147, 3.374, 8.292], [4.62, 0.61, 9.828], [9.66, 7.264, 3.644], [5.746, 7.563, 8.361], [7.019, 5.818, 6.349], [5.228, 9.645, 3.617], [9.585, 5.029, 10.493]], "Zr": [[8.967, 0.69, 7.581], [1.764, 0.892, 10.358], [3.825, 9.949, 6.773], [9.641, 4.405, 5.492], [3.577, 3.661, 9.027], [6.791, 4.088, 8.637], [9.654, 1.277, 2.883]]}}, "structure_relaxed_by_dft": {"cubic_cell_side_angstrom": 10.63, "positions_angstrom": {"Al": [[6.051, 1.604, 7.539], [1.998, 10.038, 2.923], [2.529, 8.787, 0.099], [1.162, 6.379, 1.465], [7.682, 10.509, 5.047]], "N": [[6.784, 10.235, 3.433], [9.297, 9.961, 2.272], [0.021, 7.563, 2.292], [9.568, 8.526, 10.548], [9.486, 5.517, 3.805], [8.424, 3.082, 3.835], [10.003, 7.481, 8.055], [8.554, 6.501, 6.385], [2.1, 8.577, 6.549], [5.146, 3.196, 7.847], [8.512, 1.735, 0.874], [7.572, 4.134, 6.21], [10.444, 4.761, 7.366], [1.963, 0.15, 8.28], [3.703, 2.107, 10.375], [1.783, 2.851, 8.408], [5.194, 7.904, 3.226], [10.387, 7.961, 5.077], [3.093, 7.341, 1.187], [10.069, 3.515, 9.826], [6.697, 5.248, 2.821], [6.101, 3.884, 10.615], [7.97, 7.743, 3.349], [10.421, 2.067, 7.115], [5.914, 1.053, 0.208], [4.937, 0.347, 8.203], [8.462, 4.877, 1.149], [1.476, 8.381, 9.341], [7.601, 2.018, 8.685], [2.442, 1.266, 5.971], [7.214, 1.349, 6.083], [2.304, 8.388, 3.772], [1.313, 9.797, 1.182], [6.124, 5.957, 7.788], [0.256, 6.091, 10.478]], "O": [[3.532, 10.177, 10.437], [3.865, 9.827, 2.535], [4.676, 10.211, 4.995], [10.422, 0.941, 9.626], [7.966, 10.388, 9.512], [5.153, 8.444, 7.15], [1.126, 0.828, 3.586], [10.371, 9.702, 7.299], [1.72, 6.07, 5.037], [0.519, 1.951, 1.198], [7.124, 8.981, 0.978], [8.549, 5.493, 9.176], [3.32, 2.031, 3.586], [4.5, 7.58, 9.478], [5.668, 2.916, 4.61], [1.244, 3.44, 4.547], [3.662, 4.536, 4.04], [4.993, 3.066, 2.111], [8.184, 9.369, 6.357], [1.632, 5.089, 2.491], [5.737, 6.353, 0.696], [6.171, 6.399, 5.101], [3.484, 5.248, 10.187], [9.251, 0.578, 4.665], [7.082, 8.043, 9.128]], "Si": [[9.447, 8.252, 6.545], [6.501, 6.805, 3.574], [7.941, 8.888, 10.196], [2.057, 4.852, 4.011], [5.191, 2.569, 0.609], [7.505, 1.21, 10.241], [2.006, 1.89, 4.522], [7.779, 9.229, 2.466], [8.346, 4.619, 2.907], [9.933, 2.086, 0.085], [9.374, 5.983, 7.788], [4.459, 3.179, 3.613], [1.268, 9.255, 7.875], [6.686, 5.075, 1.096], [0.022, 7.581, 9.612], [1.498, 7.77, 5.161], [7.199, 2.82, 5.136], [4.248, 6.555, 0.081], [10.369, 9.0, 1.399], [1.507, 1.5, 7.314], [3.584, 8.046, 2.722], [0.149, 3.374, 8.257], [4.61, 0.603, 9.805], [9.64, 7.24, 3.638], [5.727, 7.525, 8.33], [6.987, 5.802, 6.332], [5.219, 9.652, 3.6], [9.561, 5.015, 10.462]], "Zr": [[8.946, 0.686, 7.531], [1.763, 0.894, 10.348], [3.826, 9.917, 6.752], [9.654, 4.351, 5.474], [3.559, 3.681, 8.954], [6.788, 4.068, 8.617], [9.626, 1.271, 2.889]]}}, "run_times": ["melt and quench on the learned potential PET-MAD-S 1.6 (with VASP's single points, to correct its pressure), 6 runs (95 to 100 atoms): 6,483 to 7,490 s each on 4 vCPUs (AMD EPYC).", "r²SCAN+rVV10 relaxation in VASP, 6 runs (95 to 100 atoms): 289 to 513 s each on 16 vCPUs (AMD EPYC, Intel Xeon).", "r²SCAN response to a field in VASP, 4 runs (95 to 100 atoms): 971 to 1,748 s each on 16 vCPUs (AMD EPYC, Intel Xeon).", "r²SCAN+rVV10 force constants in VASP, 4 runs (95 to 100 atoms): 353 to 645 s each on 16 vCPUs (AMD EPYC, Intel Xeon).", "r²SCAN+rVV10 elastic constants in VASP, 6 runs (95 to 100 atoms): 498 to 906 s each on 16 vCPUs (AMD EPYC, Intel Xeon).", "HSE06 levels in VASP, 4 runs (95 to 100 atoms): 108 to 212 s each on 16 vCPUs (AMD EPYC, Intel Xeon).", "r²SCAN optical spectrum in VASP, 4 runs (95 to 100 atoms): 356 to 750 s each on 16 vCPUs (Intel Xeon)."]}